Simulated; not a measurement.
{"formula": "Cu2SO4", "space_group": "Fddd", "property": "pair of antisites", "of": {"defect": "O and S on each other's sites", "charge": 0}, "method": {"name": "r²SCAN+rVV10 supercell, relaxed in a fixed cell", "program": "dft", "known_error": "It wasn't checked against measurement; in our tests larger cells changed it by up to 0.52 eV, and may change it by more where the two atoms aren't neighbours or leave their sites."}, "notes": ["Only the neutral defect was calculated, though in a crystal with a gap a charged one may cost less.", "The remaining notes are on the crystal's structure and ground state.", "r²SCAN binds monovalent Cu in oxides too weakly against divalent Cu and the metal, by about 0.1 eV for each Cu atom in our test against measurement. So it makes Cu₂O unstable against CuO and Cu, though the real one is stable.", "r²SCAN+rVV10 puts Cu's and Ag's filled d levels too high, so such a compound's gap is typically 0.8 to 1.5 eV too narrow, and can close."], "values": {"energy_to_exchange_two_nearby_atoms_eV": null}, "structure": {"origin_choice": 2, "cell": {"a": 4.298, "b": 10.918, "c": 14.479}, "sites": [["Cu", "16g", 0.125, 0.125, 0.4303], ["S", "8a", 0.125, 0.125, 0.125], ["O", "32h", 0.0709, 0.2971, 0.4355]], "relaxed_in": "r²SCAN+rVV10", "starting_structure": "a calculated one from the Materials Project"}, "ground_state": {"method": "r²SCAN+rVV10", "program": "dft", "energy_above_hull_meV_per_atom": 86, "magnetic_order": "none"}, "notes_on_the_results": {"notes": ["Its energy isn't settled. Of the 30 atoms over 5.0 Å away, it moves 1 by more than the 0.5 Å that is allowed. The largest such move is O's 0.64 Å, so the supercell may be too small for it, or the crystal unstable. In a supercell of 84 atoms that repeats every 10.0 Å, the calculation gave 3.11 eV for the exchange of O–S (1.48 Å). The cell's net moment changed by 4.00 μB. A lone swap's energy in this crystal may be very different, so nothing here counts as a value. A learned potential (PET-OMat) gave DFT its first guess."]}, "run_times": {"this_property": ["The learned potential PET-OMat, relaxations of a supercell with an antisite pair (84 atoms, 1 defect position): 3.2 min on 16 vCPUs (Intel Xeon).", "r²SCAN+rVV10 relaxation in a fixed cell, 3 runs (84 atoms, 9 k-points): from 2.3 min (8 steps) to 4.0 min (19 steps) on 16 vCPUs (Intel Xeon), summing to 9.9 min.", "r²SCAN+rVV10 single point, 5 runs (84 atoms, spin-polarised): from 1.7 min to 5.2 min (both of those: 9 k-points) on 16 vCPUs (Intel Xeon), summing to 14 min.", "r²SCAN+rVV10 single point, 2 runs (14 atoms): 20 s (108 k-points) and 25 s (54 k-points) on 4 vCPUs (Intel Xeon).", "Together these used 7.2 vCPU-hours.", "Its runs, timed or not, include those on the perfect crystal."]}}